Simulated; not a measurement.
{"formula": "Ca2Co(CN)2", "space_group": "Ibam", "property": "Bader charges", "method": {"name": "r²SCAN, with Bader's analysis of the density", "program": "our DFT code", "known_error": "In our tests on over 100 crystals, our DFT code's and VASP's mean charges of an element differed by 0.01 e in the median, and by about 0.3 e at most, in perchlorates, where our DFT code's match a calculation with all the electrons."}, "notes": ["A Bader charge is not an oxidation state: in a salt it's usually smaller, and in an alloy it also counts how the atoms share the space.", "Our own script averages the atoms' charges, and gives any maximum of the density on a bond between two like atoms of a non-metal or metalloid to those atoms.", "Electrons between the atoms, as in an electride, count as an atom's unless the density has a maximum there.", "The remaining notes are on the crystal's structure and ground state.", "Without a U, r²SCAN can turn an insulating salt or complex with moments into a metal.", "r²SCAN puts the magnetic metals Cr, Fe and Co too low in energy beside many of their compounds, so this crystal's energy above the hull may be too high."], "caution": "The crystal's structure or ground state is in some doubt; see the notes after the results.", "values": {"mean_charges_e": {"Ca": 1.48, "Co": 0.4, "C": 0.03, "N": -1.71}, "mean_basin_volumes_Å3": {"Ca": 12.2, "Co": 12.4, "C": 9.9, "N": 15.4}}, "structure": {"cell": {"a": 7.292, "b": 9.79, "c": 4.904}, "sites": [["Ca", "8j", 0.1594, 0.3512, 0], ["Co", "4a", 0, 0, 0.25], ["C", "8j", 0.1701, 0.0761, 0], ["N", "8j", 0.1655, 0.6245, 0]], "relaxed_in": "r²SCAN", "starting_structure": "a calculated one, made by putting other elements into a structure from the Materials Project or the Crystallography Open Database and relaxing it with the learned potential PET-OMat"}, "ground_state": {"method": "r²SCAN", "program": "our DFT code", "energy_above_hull_meV_per_atom": 9, "magnetic_order": "ferromagnetic", "kind_of_order_is_decided_in_this_method": false}, "notes_on_the_results": {"notes": ["The remaining notes are on the crystal's structure and ground state.", "The magnetic order is undecided, since the lowest states are too close to rank with confidence. DFT often gives a metal weak moments that the real one lacks, so this one's may not be real."]}, "run_times": {"this_property": ["Our DFT code, r²SCAN single point with Bader charges (14 atoms, 576 k-points, spin-polarised): 80 s on 16 vCPUs (AMD EPYC)."]}}